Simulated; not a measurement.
{"formula": "YHf2F11", "space_group": "Ibam", "property": "orbital make-up of the electronic states", "method": {"name": "r²SCAN, with Löwdin's projections of the states", "program": "our DFT code", "known_error": "In our tests on 61 crystals, our DFT code and VASP agreed within 0.05 eV on a centre and 1 point on a share nine times in ten, but another choice of orbitals often changes a share by 10 to 60% of itself, and typically moves a centre by 0.1 eV, or by 0.3 for an early metal's d and 0.7 for a metal's p."}, "notes": ["Our DFT code projects the states on free atoms' orbitals, made orthogonal by Löwdin's method, and our own script averages over energy, so counts and shares are approximate.", "A shell's centre is the mean energy of the middle 80% of its filled states, over all its element's atoms, and its marks are the means around their 10% and 90% points. Its count includes its share of the bonds, so a formally empty shell has one too.", "What a shell has below the lowest energy that is counted, as in the 2s bands of N, O and F, is left out, so its count can be short.", "Energies are from the valence-band top, and states are counted down to −12 eV. A shell may have gaps between its marks, so its centre is a mean and needn't be a level. Weight in a distant band can pull a mark far out, and the centre too.", "The shares of the highest filled and the lowest empty state are means over any states that are degenerate with them. Those within 0.3 eV can differ, since a flatter band nearby can outweigh that state.", "The rest of the states lies in shells that aren't named, such as most elements' outer s, or in no orbital, as between the atoms. Most metals' empty p shells aren't projected on, so their neighbours' counts and shares take in part of that weight.", "The d shell of Y is wide enough to take in part of the neighbours' states, so its weight in the filled states can be too high.", "These states are calculated without spin–orbit coupling, which would split Hf 5d.", "The remaining notes are on the crystal's structure and ground state.", "The gap of a halide in r²SCAN is typically 25 to 35% too narrow, by our tests."], "values": {"filled_shells": {"Y 4d": {"electrons_per_atom": 0.9, "centre_eV": -2.41, "lower_mark_eV": -3.3, "upper_mark_eV": -1.2}, "Hf 5d": {"electrons_per_atom": 1.4, "centre_eV": -2.92, "lower_mark_eV": -3.9, "upper_mark_eV": -1.6}, "F 2p": {"electrons_per_atom": 5.6, "centre_eV": -1.61, "lower_mark_eV": -3.3, "upper_mark_eV": -0.3}}, "shares_within_0.3_eV_of_the_valence_band_top_percent": {"F 2p": 99}, "shares_within_0.3_eV_of_the_conduction_band_bottom_percent": {"Hf 5d": 76, "Y 4d": 9, "F 2p": 8, "the rest": 8}, "shares_of_the_highest_filled_state_percent": {"F 2p": 99}, "shares_of_the_lowest_empty_state_percent": {"Hf 5d": 52, "Y 4d": 28, "F 2p": 3, "the rest": 17}}, "structure": {"cell": {"a": 7.698, "b": 9.872, "c": 10.589}, "sites": [["Y", "4a", 0, 0, 0.25], ["Hf", "8j", 0.1365, 0.3186, 0], ["F", "4d", 0.5, 0, 0], ["F", "8j", 0.129, 0.7176, 0], ["F", "16k", 0.1011, 0.1814, 0.1399], ["F", "16k", 0.2297, 0.0751, 0.3675]], "relaxed_in": "r²SCAN", "starting_structure": "a calculated one from the Alexandria database"}, "ground_state": {"method": "r²SCAN", "program": "our DFT code", "energy_above_hull_meV_per_atom": 7, "magnetic_order": "none"}, "run_times": {"this_property": ["Our DFT code, r²SCAN single point with density of states (28 atoms, 4×4×4 k-mesh, 9×9×9 k-mesh for the density of states): 56 s on 16 vCPUs (AMD EPYC)."]}}